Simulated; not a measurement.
{"property": "core-level binding energies and their shifts (XPS)", "surface": "bare Cu₂O(111)", "species": "SiH4 (silane), after a reaction on the surface. It is split into SiH3 (bonded to the surface's Cu and O) and H (bonded to the surface's Cu). Within the adsorbate 1 Si–H bond opened. Within the slab 1 Cu–O bond opened.", "structure_from": "r²SCAN+rVV10 in our DFT code relaxed it, after a search with a learned potential. That search was for the whole adsorbate and met this product on the way, so other products may lie lower, and the barrier to it wasn't calculated.", "series": ["Core levels of the products of the adsorption of the hydrides of Si, P, S and Cl on bare Cu₂O(111), changing the element", "Core levels of the products of the adsorption of the chlorosilanes on bare Cu₂O(111), changing the number of Cl", "Core levels of the products of the adsorption of the methylsilanes on bare Cu₂O(111), changing the number of methyl groups", "Core levels of the products of the adsorption of the dimethylaminosilanes on bare Cu₂O(111), changing the number of amino groups", "Core levels of the products of the adsorption of the compounds SiX4 on bare Cu₂O(111), changing the ligands", "Core levels of the products of the adsorption of SiH4 on bare oxides, changing the oxide"], "slab": "The slab was cut from the bulk crystal, with 4 trilayers, of which the lowest 2 are held. Its back is bare and relaxed. Here its cell has 32 O, 64 Cu, Si and 4 H in all, on 1.24 nm², which makes 0.81 of the added species per nm². This is the stoichiometric face, whose singly bonded Cu have sunk sideways, 1.6 Å from their sites, and move easily. A face without them may be more stable, and wasn't tried. The clean face is metastable, as a rearranged form of a slab of 96 atoms lies about 0.1 eV lower in r²SCAN+rVV10.", "definition": "A binding energy is the energy that takes one electron out of that atom's core shell, with the other electrons relaxed and the nuclei held, as in the main line of an X-ray photoelectron spectrum (XPS). It counts from the clean face's vacuum level, with the substrate's own lines held where they are on the clean face, as spectra are aligned in practice. A measured spectrum counts from the sample's Fermi level, and so lies several eV lower, so it's the distances between the lines here, the substrate's included, that compare with one. A shift is this line less the other, so that a positive one is a higher binding energy. Its initial-state part is the change in the depth of the shell's Kohn–Sham level without a hole, and its final-state part is the rest, which is negative where the hole is better screened. Satellites, multiplets and vibrations are left out.", "method": "Plane-wave PAW DFT in VASP 6.6.1, in r²SCAN, HSE06 and PBEsol, all on that one structure, with a cutoff of 450 eV, real-space projectors, Gaussian smearing of 0.05 eV, the Γ point, and the Coulomb kernel cut off across the vacuum. The PAW files are O, Cu, Si_GW and H. Each energy is the difference of two self-consistent total energies, with and without the hole (ΔSCF). The hole is spherical and has no spin, and the rest of the core is frozen. The runs have no spin. The electron leaves the slab. Our own classical correction turns the thin slab, with a hole in every cell, into a thick solid with one hole. It treats the hole as a charge in a layered dielectric (after Komsa and Pasquarello, Phys. Rev. Lett. 110, 095505, 2013), whose permittivity is the slab's own answer to a field in r²SCAN. With a hole the bands' fillings are held, with few or no empty bands, so VASP's warnings of too few bands and of their order are expected. The energy is minimised until a step gains under 3 meV, or for at most 16 steps (twice, if those still gain over 30), in PBEsol from the ground state's orbitals, and then in each other functional from the last one's. That aims at the state which grows out of the ground state, though where the hole pulls an empty level down, electrons can drift into it. Charges are Bader's, from critic2, and count the hole's own. They're only a rough guide to a shift, since a hole makes its atom's basin swell, and the border between two atoms of one element moves easily. So a species' gain of Bader electrons overstates what the hole draws from the slab, most of all where its atom is bonded to the surface. A bond here is a distance within about 0.4 Å of the sum of two covalent radii. For H that is 0.3 Å, so a line's fragment may be named without an H that bridges to the surface.", "scale": "The calculation gives only differences, so each functional is made to match one measured line of each element, which no shift depends on: Si 2p3/2 at 107.1 eV in SiH4 gas (our estimate from the 107.3 eV that Ozaki et al., 2016 give for Si 2p, which we take for the doublet's centre); Cu 2p3/2 at 932.7 eV from the Fermi level in copper (as given by the X-Ray Data Booklet), with HSE06 made to match r²SCAN on Cu(hfac)(vtms) gas instead; O 1s at 539.9 eV in H2O gas (as given by Ozaki et al., 2016). ", "known_errors": "Our lab check was on OH, water and small molecules on oxides, half of them on TiO₂. r²SCAN missed 14 measured shifts between two lines of one element in one sample by 0.30 eV on average, or 11% of their mean size (HSE06 by 0.31 eV and PBEsol by 0.29 eV), and by 1.1 at most, and had the right sign in 14 of the 14 of 0.2 eV or more. It missed 4 distances between lines of unlike elements by 0.34 eV on average, or 0.16% (HSE06 by 0.26 eV and PBEsol by 0.53 eV), and by 0.5 at most. That met our own marks. It had no case like this one, with such a species on this sort of substrate, so these values' errors may be larger. A transition metal's own line in a compound is less sure: r²SCAN missed 6 measured shifts of Ti, Cr, Fe and Co between gases by 0.45 eV on average, or 18% (HSE06 by 0.30 eV). The scale of Cu is set in a metallic crystal, and carries over to other materials less well. On such scales r²SCAN's binding energies of gases were off from measurements by -0.1 to +0.1 eV for Sn, -1.2 to -0.3 eV for Ti, -1.1 to -0.3 eV for Cr, +0.3 to +0.4 eV for Fe and +0.2 to +0.9 eV for Co (at most 0.3%), and no other element was tested. A distance between such a line and another element's has that error too, and shifts between like compounds should be surer. On the molecules by which we chose the PAW files, r²SCAN's shifts differed on average from those of all-electron PySCF, whose whole core relaxes, by 0.18 eV for Si (7%; 6 molecules; 0.11 eV in the final-state part alone), 0.09 eV for Cu (16%; 3 molecules; 0.10 eV in the final-state part alone) and 0.03 eV for O (2%; 8 molecules; 0.05 eV in the final-state part alone). In tests on a few insulators and semiconductors, a line moved by 0.03 eV on average and 0.16 at most with the holes twice as far apart, at the same coverage (21 holes, in PBEsol); by 0.03 eV on average and 0.10 at most with a thicker slab (9 holes, in PBEsol); by 0.01 eV on average and 0.08 at most with a finer k-mesh (15 holes, in PBEsol); by 0.03 eV on average and 0.13 at most with a cutoff of 600 eV and exact projectors (9 holes, in r²SCAN). Between our thin slabs of one compound, the distance of the substrate's own lines from each other varies by up to about 0.4 eV (0.7 in SrTiO₃). No shift of a surface species from a free molecule was checked against measurements, and such a one also has the error of the face's vacuum level. The lines are for this coverage, and include the field of the species in the other cells. In three PBEsol tests outside metals, a quarter of the coverage moved a line by 0.14 to 0.37 eV, or 14 to 27% of the species' change to the vacuum level. A line also depends on its structure: bonds 0.02 Å shorter moved one molecule's Hf 4f by 0.22 eV.", "substrate": {"about": "Its own lines are of a hole on one atom near the clean slab's middle, which is only 4 Å under its outermost atoms, moved by their initial-state shifts to the mean of that element's atoms there.", "binding_energy_eV": {"Cu 2p3/2": {"r²SCAN": 937.39, "HSE06": 937.46, "PBEsol": 937.4}, "O 1s": {"r²SCAN": 535.73, "HSE06": 535.67, "PBEsol": 536.01}}, "standard_deviation_of_those_atoms'_levels_in_r²SCAN_eV": {"Cu": 0.1, "O": 0.0}, "electronic_permittivity_in_the_slab's_middle_in_r²SCAN": 9.6, "change_of_the_vacuum_level_from_the_clean_face's_in_r²SCAN_eV": -0.29}, "lines": [{"line": "Si 2p3/2", "atom": "Si1", "which_is": "Si in SiH3, bonded to 3 H, and to O and Cu of the surface", "atoms_like_it_with_itself": 1, "bond_lengths_ang": {"H": [1.48, 1.48, 1.6], "surface O": [1.63], "surface Cu": [2.52]}, "height_over_the_clean_face's_outermost_heavy_atom_ang": 1.4, "binding_energy_eV": {"r²SCAN": 106.36, "HSE06": 106.53, "PBEsol": 106.27}, "shifts": [{"from": "free SiH4's Si bonded to 4 H", "eV": {"r²SCAN": -0.74, "HSE06": -0.57, "PBEsol": -0.83}, "initial-state_part_in_r²SCAN_eV": 1.63, "final-state_part_in_r²SCAN_eV": -2.37}], "in_r²SCAN": {"bader_charge_without_and_with_the_hole_e": [2.74, 1.92], "species'_gain_of_bader_electrons_with_the_hole": 0.56, "correction_for_the_hole's_images_already_included_eV": 2.42}}, {"line": "Cu 2p3/2", "atom": "Cu2", "which_is": "surface Cu bonded to H and O, and to Si of the species", "atoms_like_it_with_itself": 1, "bond_lengths_ang": {"H": [1.59], "O": [1.92], "species Si": [2.52]}, "height_over_the_clean_face's_outermost_heavy_atom_ang": -0.6, "binding_energy_eV": {"r²SCAN": 938.1, "HSE06": 938.21, "PBEsol": 938.09}, "shifts": [{"from": "the substrate's own line", "eV": {"r²SCAN": 0.71, "HSE06": 0.75, "PBEsol": 0.69}, "initial-state_part_in_r²SCAN_eV": 0.13, "final-state_part_in_r²SCAN_eV": 0.58}], "in_r²SCAN": {"bader_charge_without_and_with_the_hole_e": [0.4, 0.93], "correction_for_the_hole's_images_already_included_eV": 2.17}}, {"line": "O 1s", "atom": "O3", "which_is": "surface O bonded to 2 Cu, and to Si of the species", "atoms_like_it_with_itself": 1, "bond_lengths_ang": {"Cu": [1.84, 2.01], "species Si": [1.63]}, "height_over_the_clean_face's_outermost_heavy_atom_ang": 0.3, "binding_energy_eV": {"r²SCAN": 536.21, "HSE06": 536.17, "PBEsol": 536.35}, "shifts": [{"from": "the substrate's own line", "eV": {"r²SCAN": 0.48, "HSE06": 0.5, "PBEsol": 0.34}, "initial-state_part_in_r²SCAN_eV": -0.43, "final-state_part_in_r²SCAN_eV": 0.91}], "in_r²SCAN": {"bader_charge_without_and_with_the_hole_e": [-1.43, -0.88], "correction_for_the_hole's_images_already_included_eV": 2.3}}, {"line": "Cu 2p3/2", "atom": "Cu4", "which_is": "surface Cu bonded to H and O", "atoms_like_it_with_itself": 2, "bond_lengths_ang": {"H": [1.72], "O": [1.9]}, "height_over_the_clean_face's_outermost_heavy_atom_ang": -1.0, "binding_energy_eV": {"r²SCAN": 937.78, "HSE06": 937.94, "PBEsol": 937.79}, "shifts": [{"from": "the substrate's own line", "eV": {"r²SCAN": 0.39, "HSE06": 0.48, "PBEsol": 0.4}, "initial-state_part_in_r²SCAN_eV": -0.09, "final-state_part_in_r²SCAN_eV": 0.48}], "in_r²SCAN": {"bader_charge_without_and_with_the_hole_e": [0.37, 0.89], "correction_for_the_hole's_images_already_included_eV": 2.1}}, {"line": "Cu 2p3/2", "atom": "Cu5", "which_is": "surface Cu bonded to H and 2 O", "atoms_like_it_with_itself": 1, "bond_lengths_ang": {"H": [1.67], "O": [1.94, 2.01]}, "height_over_the_clean_face's_outermost_heavy_atom_ang": -0.6, "binding_energy_eV": {"r²SCAN": 937.54, "HSE06": 937.61, "PBEsol": 937.59}, "shifts": [{"from": "the substrate's own line", "eV": {"r²SCAN": 0.14, "HSE06": 0.15, "PBEsol": 0.2}, "initial-state_part_in_r²SCAN_eV": -0.14, "final-state_part_in_r²SCAN_eV": 0.28}], "in_r²SCAN": {"bader_charge_without_and_with_the_hole_e": [0.54, 1.07], "correction_for_the_hole's_images_already_included_eV": 2.13}}], "agreement_of_the_functionals": {"shifts_whose_sign_they_agree_on": 5, "shifts_whose_sign_they_disagree_on": 0, "their_mean_span": "0.12 eV, or 25% of the shifts' mean size"}, "clean_face's_top_atoms'_binding_energies_in_r²SCAN_eV": ["O bonded to 3 Cu, 0.0 Å deep: 535.11", "Cu bonded to 2 O, 0.7 Å deep: 937.66", "O bonded to 4 Cu, 1.1 Å deep: 536.13", "Cu bonded to O, 1.2 Å deep: 937.54", "O bonded to 4 Cu, 2.5 Å deep: 535.58"], "structure": {"about": "In Å, with z along the outward normal. The atoms with lines are numbered, and the rest of the species and the slab's nearest atoms follow.", "cell_ang": [[11.965, 0.0, 0.0], [-5.982, 10.362, 0.0], [0.0, 0.0, 22.0]], "atoms": ["Si1 0.00 0.00 0.00", "Cu2 -1.59 0.06 -1.96", "O3 0.95 -0.73 -1.11", "Cu4 3.73 -2.03 -2.42", "Cu5 2.60 -0.01 -2.00", "H -1.53 0.28 -0.39", "H 0.53 1.33 0.37", "H -0.23 -0.85 1.19", "H 3.91 -0.76 -1.28", "Cu 0.02 -2.06 -1.97", "O 4.90 -3.52 -2.49", "O -0.97 0.54 -3.72", "O 1.99 1.78 -2.43", "Cu 5.00 -0.01 -2.27", "Cu 5.03 -3.19 -4.30", "Cu -4.20 0.02 -2.02", "Cu 2.05 -2.73 -4.36", "Cu -2.67 -2.36 -2.08", "Cu -2.41 -0.32 -4.50", "Cu -2.53 2.61 -1.93", "Cu 6.38 -2.47 -2.10", "Cu 3.53 -0.26 -4.55", "Cu 0.48 2.75 -2.05", "Cu 3.52 2.65 -1.92", "O -4.09 1.80 -2.46", "O -1.04 3.42 -1.33", "O -4.16 -1.64 -1.37", "Cu 2.04 2.15 -4.26", "Cu 0.49 -0.28 -4.48", "O 2.03 -4.47 -3.79", "O 5.09 0.65 -4.07", "Cu -1.00 2.24 -4.47"]}, "run_times": ["the ground state of a slab in VASP, in PBEsol and then r²SCAN and then HSE06, with its answer to a field (101 atoms): 1,795 s on 16 vCPUs (AMD EPYC).", "a core hole of a slab in VASP, in PBEsol and then r²SCAN and then HSE06, 5 runs (101 atoms): 1,514 to 3,634 s each on 16 vCPUs (AMD EPYC, Intel Xeon)."]}